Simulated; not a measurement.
{"formula": "NdYBr5", "space_group": "P2_1/m", "property": "magnetic ground state among collinear orders", "method": {"name": "r²SCAN+rVV10", "program": "our DFT code", "known_error": "On insulators without a U in our tests, it told rightly whether a magnet has a net moment or is an antiferromagnet in 124 of 135, missed measured ordered moments by 0.4 μB on average, and gave an order to 9 of 22 that really have none. Its competing phases and elements may have used any of our builds. Put on one zero, their energies agreed within 0.13 meV per atom in nine of ten, but about one magnetic run in fifty ended in another state."}, "notes": ["The moments are spins alone, and a site's is that within a sphere whose radius is about 0.4 of its atom's shortest bond.", "Nd is calculated as trivalent, with its 4f electrons held in the core, so their moment and levels are left out. Its PAW file is pslibrary's, regenerated with an added f projector that was set by agreement with VASP.", "Nd is really divalent in salts such as its diiodide, but is held trivalent here. This crystal's salt-forming anions can't take three electrons from each Nd, so it may really hold Nd²⁺, with another gap, volume and energy, or lie above a mixture that does."], "caution": "Some of these results are doubtful; see the notes after them.", "values": {"magnetic_order_without_4f_moments": "antiferromagnetic", "kind_of_order_is_decided_in_this_method": true, "net_moment_without_4f_moments_μB_per_formula_unit": 0.0, "site_moments_without_4f_moments_μB": {"Nd": [0.17, -0.17], "Y": [0.18, -0.18]}, "list_of_orders": [{"order": "the ground state's order (spins opposed in none of the Y–Y pairs at 4.76 Å, all of the Nd–Nd pairs at 4.87 Å and all of the Nd–Y pairs at 6.04 Å)", "energy_meV_per_magnetic_atom": -1.3}, {"order": "spins opposed in none of the Y–Y pairs at 4.76 Å, none of the Nd–Nd pairs at 4.87 Å and all of the Nd–Y pairs at 6.04 Å", "energy_meV_per_magnetic_atom": -1.1}, {"order": "spins opposed in all of the Y–Y pairs at 4.76 Å, all of the Nd–Nd pairs at 4.87 Å and all of the Nd–Y pairs at 6.04 Å", "energy_meV_per_magnetic_atom": -1.0}, {"order": "parallel spins", "energy_meV_per_magnetic_atom": 0}]}, "structure": {"cell": {"a": 7.786, "b": 4.065, "c": 13.107, "beta": 89.62}, "sites": [["Nd", "2e", 0.0844, 0.25, 0.1608], ["Y", "2e", 0.58, 0.25, 0.657], ["Br", "2e", 0.1527, 0.25, 0.9279], ["Br", "2e", 0.3127, 0.25, 0.4882], ["Br", "2e", 0.6554, 0.25, 0.2797], ["Br", "2e", 0.6404, 0.25, 0.8766], ["Br", "2e", 0.9514, 0.25, 0.6741]], "relaxed_in": "r²SCAN+rVV10", "starting_structure": "a calculated one from the Alexandria database"}, "ground_state": {"method": "r²SCAN+rVV10", "program": "our DFT code", "energy_above_hull_meV_per_atom": 0}, "notes_on_the_results": {"notes": ["By their coarse meshes of k-points, the list's energies can be several meV off.", "The crystal's strongest bonds, judged by their lengths, formed layers before its relaxation, and now form a three-dimensional network.", "Spins are parallel out to 4.76 Å, and opposed in all of the Nd–Nd pairs at 4.87 Å and in all of the Nd–Y pairs at 6.04 Å. The spins form (1 0 −2) layers 2.5 Å apart, two up and two down.", "This is the lowest state found from 24 collinear starts. The list's distances and energies, per Nd or Y atom, are from rougher runs with fewer k-points, on the structure relaxed from parallel spins. With the full k-points, and relaxed only where that promised a gain, this state lies 1.2 meV per Nd or Y atom below parallel spins. Relaxing this order promised next to no gain, so its structure is the one to which the parallel start relaxed. The list leaves out further states, from −0.9 up."]}}